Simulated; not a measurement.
{"formula": "BiOCl", "space_group": "P4/nmm", "property": "a U for most anions' p and metals' d shells, and the gap", "method": {"name": "ACBN0, starting from the crystal as relaxed in r²SCAN+rVV10", "program": "Octopus 16.4; Quantum ESPRESSO 7.5", "run_in": "PBEsol+U by ACBN0", "as_run": ["Octopus calculated a U, less its J, for each shell below, from its own orbitals and occupations by ACBN0, self-consistently in PBEsol, without spin or spin–orbit coupling and with no atom moved."], "by_quantity": ["band gap: PBEsol with ACBN0's U's"], "in_general": "ACBN0 gives most anions' p shells and most metals' filled or filling d shells a U, from their Hartree–Fock energy, self-consistently in PBEsol without spin–orbit coupling. Its orbitals aren't orthogonalised, which can change gaps by 1 eV. A magnet starts from its ground state's order, and its orbitals' states aren't searched. On 67 crystals, four magnetic, our tests missed measured gaps by 0.5 eV on average, and by up to 2.4. Octopus calculates the U's and the bands, and Quantum ESPRESSO checks the gap with the same U's. Our own scripts read the gaps from them."}, "notes": ["Octopus calculated a U, less its J, for each shell below, from its own orbitals and occupations by ACBN0, self-consistently in PBEsol, without spin or spin–orbit coupling and with no atom moved.", "The band edges were sought on the k-mesh, and at the ground state's own edges and nearest valleys."], "values": {"band_gap_by_ACBN0_in_eV": 3.17, "mean_U_of_the_most_electronegative_anion's_p_shell_by_ACBN0_in_eV": 3.4}, "structure": {"origin_choice": 2, "cell": {"a": 3.887, "c": 7.377}, "sites": [["Bi", "2c", 0.25, 0.25, 0.17], ["O", "2a", 0.75, 0.25, 0], ["Cl", "2c", 0.25, 0.25, 0.6492]], "relaxed_in": "r²SCAN+rVV10", "starting_structure": "a measured one from the Crystallography Open Database"}, "notes_on_the_results": {"notes": ["Hubbard U: Bi 5d 15.54, Cl 3p 2.79 and O 2p 3.37 eV. No other shell gets one. A state counts towards a U by its share on that shell, so the U is smaller, often by half, where the shell's band mixes with another.", "Band gap: those U's give 3.17 eV (Quantum ESPRESSO, which checks it, gives 3.16 eV). It is indirect, and the least direct one is 3.57 eV. In plain PBEsol, on the same structure, the gap is 2.50 eV."]}, "run_times": {"this_calculation": ["Octopus, PBEsol ACBN0 self-consistent DFT+U ground state with a second run without U (6 atoms, 32 k-points, 24×24×44 real-space grid): 3.2 min on 16 vCPUs (AMD EPYC)."]}}